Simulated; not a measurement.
{"formula": "Y3MgFe8", "space_group": "R3m", "property": "electric field gradients and quadrupole couplings", "method": {"name": "r²SCAN", "program": "dft", "known_error": "In our tests on 74 crystals, none a known magnet or with a U, 83 quadrupole couplings lay typically 10% from the measured ones, but small ones can be far off, and in four salts with nearly degenerate d orbitals Fe's Mössbauer splittings were mostly 1.6 to 3 times too large."}, "notes": ["The gradients are for atoms at rest. Vzz is the tensor's principal value of largest size. A coupling is the size of eQVzz/h, for the isotope's tabulated quadrupole moment Q (Stone, IAEA, INDC(NDS)-0833, 2021). A site's number counts its element's sites in the structure's order.", "The gradients are those of the magnetic state, whose order, uneven filling of the orbitals or slight distortion can give a site a gradient or an asymmetry that the structure's symmetry forbids. Where it makes a site's atoms differ, the largest is given. An NQR line leaves out the hyperfine field of that order, which would split it.", "The remaining notes are on the crystal's structure and ground state.", "r²SCAN puts the magnetic metals Cr, Fe and Co too low in energy beside many of their compounds, so one that has been made can seem unstable, most of all where that element is among its competing phases.", "r²SCAN can give a metal moments that are too large, or that the real one lacks, and can choose the wrong order."], "caution": "Some of these results are doubtful; see the notes after them.", "structure": {"cell": {"a": 5.16, "c": 25.255}, "sites": [["Y", "3a", 0, 0, 0], ["Y", "3a", 0, 0, 0.1264], ["Y", "3a", 0, 0, 0.5049], ["Mg", "3a", 0, 0, 0.6284], ["Fe", "3a", 0, 0, 0.3155], ["Fe", "3a", 0, 0, 0.8147], ["Fe", "9b", 0.1654, 0.8346, 0.3972], ["Fe", "9b", 0.1665, 0.8335, 0.899]], "relaxed_in": "r²SCAN", "starting_structure": "a calculated one from the Alexandria database"}, "values": {"sites": {"Y1": {"Vzz_1e21_V_per_m2": 1.14, "asymmetry": 0.0}, "Y2": {"Vzz_1e21_V_per_m2": -0.27, "asymmetry": 0.0}, "Y3": {"Vzz_1e21_V_per_m2": -0.92, "asymmetry": 0.0}, "Mg": {"Vzz_1e21_V_per_m2": -0.01}, "Fe1": {"Vzz_1e21_V_per_m2": -6.89, "asymmetry": 0.0}, "Fe2": {"Vzz_1e21_V_per_m2": -6.21, "asymmetry": 0.0}, "Fe3": {"Vzz_1e21_V_per_m2": -6.84, "asymmetry": 0.23}, "Fe4": {"Vzz_1e21_V_per_m2": -6.65, "asymmetry": 0.24}}}, "ground_state": {"method": "r²SCAN", "program": "dft", "energy_above_hull_meV_per_atom": 89, "magnetic_order": "ferrimagnetic"}, "notes_on_the_results": {"notes": ["At Mg, a coarser mesh of k-points changes the gradient by 85%.", "At Y1, Y2, Y3, Fe1, Fe2, Fe3 and Fe4, a coarser mesh of k-points may change the gradient by up to a quarter, or by 0.04 × 10²¹ V/m² where it is small.", "At Mg the asymmetry comes out as 0.00, with Vzz along c (towards a neighbouring Y), and 25Mg's coupling and highest NQR line as 0.049 and 0.015 MHz. Only Vzz is given as a value, and it shows only that the gradient is near zero, since in a metal so small a one may be mostly the k-mesh's noise."]}, "run_times": {"this_property": ["r²SCAN single point with electric field gradients, 2 runs (12 atoms, spin-polarised): 40 s (500 k-points) and 1.9 min (1,323 k-points) on 16 vCPUs (AMD EPYC)."]}}